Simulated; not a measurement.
{"formula": "Ti4In", "space_group": "Immm", "property": "relaxed structure and formation energy", "method": {"name": "r²SCAN", "program": "dft", "known_error": "On alloys and other crystals with few anions or none in our tests, it missed measured formation enthalpies by 0.05 eV per atom and volumes by 1.5% on average. Its competing phases and elements may have used one too. Put on one zero, their energies agreed within 0.13 meV per atom in nine of ten, but about one magnetic run in fifty ended in another state."}, "notes": ["A learned potential took the relaxation's first steps, and DFT finished it. No distortion of lower symmetry was looked for, except any that an order of spins or orbitals brings, so the crystal may be unstable against one.", "The hull is built from a list of measured and predicted phases of these elements, in the same method. Most of those were relaxed by a learned potential and then loosely by DFT, which in a few left the potential's cell as it was.", "In our tests the cohesive energies of 22 transition metals missed by 0.4 eV per atom on average, and a compound carries its elements' errors in proportion.", "The states at the Fermi level are averaged over about 0.1 eV.", "A label such as Ti1 counts that element's sites, in the structure's order.", "The formation energy is relative to ω-Ti (lower in r²SCAN than its usual form) and tetragonal In.", "Our list of phases has no other structure of this formula, so none was compared.", "r²SCAN can give a metal moments that are too large, or that the real one lacks, and can choose the wrong order."], "structure": {"cell": {"a": 2.978, "b": 4.23, "c": 14.511}, "sites": [["Ti", "4i", 0, 0, 0.2083], ["Ti", "4i", 0, 0, 0.3974], ["In", "2a", 0, 0, 0]], "relaxed_in": "r²SCAN", "before_relaxation": {"source": "a calculated one from the Alexandria database", "space_group": "Immm", "cell": {"a": 3.068, "b": 3.953, "c": 14.977}, "sites": [["Ti", "4i", 0, 0, 0.2063], ["Ti", "4i", 0, 0, 0.3935], ["In", "2a", 0, 0, 0]]}}, "values": {"formation_energy_eV_per_atom": -0.109, "energy_above_hull_meV_per_atom": 46, "cohesive_energy_eV_per_atom": 4.34, "band_gap_eV": 0.0, "states_at_fermi_level_per_eV_per_atom": 0.66, "unenhanced_sommerfeld_coefficient_mJ_per_K2_per_mol_of_atoms": 1.57, "density_g_per_cm3": 5.57, "volume_Å3_per_atom": 18.28, "magnetic_order": "antiferromagnetic", "kind_of_order_is_decided_in_this_method": true, "net_moment_μB_per_formula_unit": 0.0, "dimensions_of_bonding": 3, "is_polar": false, "nearest_neighbours_Å": {"Ti–Ti": 2.74, "In–In": 2.98}, "neighbours": {"Ti1": "11 Ti at 2.74 to 3.01 Å and 1 In at 3.02 Å [cuboctahedron]", "Ti2": "8 Ti (1 at 2.74, 3 at 2.98 and 4 at 3.01 Å) and 4 In at 2.98 Å [cuboctahedron]", "In": "2 In at 2.98 Å and 10 Ti (8 at 2.98 and 2 at 3.02 Å) [cuboctahedron]"}, "lowest_mixture_of_other_formulas": [{"formula": "Ti3In", "space_group": "Pm-3m", "share_of_atoms": 0.8, "formation_energy_eV_per_atom": -0.194, "structure_is_from": "the Materials Project"}, {"formula": "Ti", "share_of_atoms": 0.2}], "energy_above_that_mixture_meV_per_atom": 46}, "run_times": {"relaxation_and_ground_state": ["The learned potential PET-MAD, first guess at the structure, which DFT may not use (5 atoms): 14 s on 4 vCPUs (AMD EPYC).", "r²SCAN single point, 7 runs: from 8 s (5 atoms, 120 k-points, spin-polarised) to 26 s (5 atoms, 960 k-points, spin-polarised) on 4 vCPUs (AMD EPYC), summing to 1.9 min.", "r²SCAN single point, 8 runs (10 atoms, spin-polarised): from 5 s (240 k-points, light settings) to 20 s (480 k-points) on 16 vCPUs (AMD EPYC), summing to 76 s.", "r²SCAN relaxation, 2 runs (spin-polarised): 16 s (10 atoms, 240 k-points, 6 steps) and 20 s (5 atoms, 480 k-points, 7 steps) on 16 vCPUs (AMD EPYC).", "r²SCAN single point with band energies (10 atoms, 480 k-points, bands at 377 k-points, spin-polarised): 36 s on 16 vCPUs (AMD EPYC).", "Together these used 48 vCPU-minutes."]}}